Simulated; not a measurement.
{"formula": "Co3InSnS2", "space_group": "R-3m", "property": "band gap under pressure", "method": {"name": "r²SCAN, from cells of slightly less and more volume with the shape and atoms relaxed, at 0 K", "program": "dft", "known_error": "In our tests of r²SCAN on nine mostly stiff crystals without moments, the gap's dE/d ln V was on average 1.0 eV from the measured one and its dE/dP 7 meV per GPa, though a soft crystal's error per GPa can be many times that."}, "notes": ["The slopes leave out spin–orbit coupling, which can change them.", "The remaining notes are on the crystal's structure and ground state.", "r²SCAN puts the magnetic metals Cr, Fe and Co too low in energy beside many of their compounds, so this crystal's energy above the hull may be too high."], "caution": "Some of these results are doubtful; see the notes after them.", "values": {"gap_slope_with_pressure_meV_per_GPa": -10.1, "gap_slope_with_log_volume_eV": 1.13, "least_direct_gap_slope_with_log_volume_eV": -0.15, "hydrostatic_bulk_modulus_GPa": 112}, "structure": {"cell": {"a": 5.252, "c": 13.528}, "sites": [["Co", "9d", 0.5, 0, 0.5], ["In", "3a", 0, 0, 0], ["Sn", "3b", 0, 0, 0.5], ["S", "6c", 0, 0, 0.279]], "relaxed_in": "r²SCAN", "starting_structure": "a calculated one from the Materials Project"}, "ground_state": {"method": "r²SCAN", "program": "dft", "energy_above_hull_meV_per_atom": 34, "band_gap_eV": 0.25, "band_gap_with_spin_orbit_eV": 0.25, "magnetic_order": "none"}, "notes_on_the_results": {"notes": ["With 1% less and more volume (steps of 0.01 in ln V), and the shape and atoms relaxed, the pressure changes by +1.16 and −1.09 GPa, which is a bulk modulus of 112 GPa. Each 1% of volume changes a by 0.29% and c by 0.42%.", "The r²SCAN gap changes by −12 meV when squeezed and by +11 meV when stretched, so dE/d ln V is 1.13 eV and dE/dP is −10.1 meV per GPa.", "The least direct gap changes by +1 meV when squeezed and by −2 meV when stretched, so its dE/d ln V is −0.15 eV and its dE/dP is 1.4 meV per GPa.", "A slope of under 1 eV in the volume is within the method's error, so even its sign is unsure.", "The remaining notes are on the crystal's structure and ground state.", "In r²SCAN, a gap as narrow as this crystal's is often half the real one, or less."]}, "run_times": {"this_property": ["r²SCAN relaxation in a fixed cell, 5 runs (7 atoms, 7×7×7 k-mesh): from 10 s (2 steps) to 15 s (3 steps) on 4 vCPUs (AMD EPYC), summing to 61 s.", "r²SCAN single point with band energies, 2 runs (7 atoms, 6×6×6 k-mesh, bands at 118 k-points): 9 s each on 4 vCPUs (AMD EPYC).", "Together these used 5.3 vCPU-minutes."]}}